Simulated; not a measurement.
{"formula": "Y6Ga2Bi", "space_group": "Immm", "property": "altermagnetism and spin splitting", "method": {"name": "r²SCAN", "program": "dft", "known_error": "Its classing of a given order agreed with a second analysis for all 137 antiferromagnets in our tests, so it is as sure as the calculated order and structure."}, "notes": ["The values leave out spin–orbit coupling.", "The remaining notes are on the crystal's structure and ground state.", "r²SCAN can give a metal moments that are too large, or that the real one lacks, and can choose the wrong order."], "structure": {"cell": {"a": 9.785, "b": 9.552, "c": 10.798}, "sites": [["Y", "8l", 0, 0.1968, 0.176], ["Y", "8m", 0.2978, 0, 0.237], ["Y", "8n", 0.3137, 0.2843, 0], ["Ga", "4e", 0.1395, 0, 0], ["Ga", "4i", 0, 0, 0.3815], ["Bi", "2b", 0, 0.5, 0.5], ["Bi", "2d", 0.5, 0, 0.5]], "relaxed_in": "r²SCAN", "starting_structure": "a calculated one from the Alexandria database"}, "values": {"is_altermagnet": false, "largest_spin_moment_within_a_sphere_μB": 0.23}, "ground_state": {"method": "r²SCAN", "program": "dft", "energy_above_hull_meV_per_atom": 63, "magnetic_order": "antiferromagnetic"}, "notes_on_the_results": {"notes": ["In the calculated order, spins are opposed in all of the Y1–Y2 pairs at 3.53 Å and in none at 3.63 Å. An element's sites are numbered as they come in the structure. The real crystal's pattern can be another.", "It isn't an altermagnet, since a translation takes one spin's atoms to the other's, which makes the two spins' bands the same at every k-point. None of the orders that were searched is one."]}}